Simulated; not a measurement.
{"formula": "KMgF3", "space_group": "Pm-3m", "property": "the optical frequencies, with the atoms that move in each", "method": {"name": "lattice dynamics at Γ, starting from the crystal as relaxed in PBE+D3", "program": "our DFT code", "run_in": "PBE+D3", "as_run": ["Our DFT code calculated the vibrations at Γ by perturbation theory in PBE+D3, for the relaxed crystal."], "in_general": "The harmonic frequencies at the zone centre of the primitive cell are calculated in the ground state's own method and magnetic order, for a metal or an insulator. They leave out the longitudinal shift, anharmonicity and the rest of the zone, so they can't show that a crystal is stable. Against 15 or more crystals' measurements, r²SCAN's and HSE06's highest frequency was typically 2 or 3% off, more if soft. Our DFT code gives the force constants, or VASP the forces on displaced atoms, from which our own scripts take them. The scripts impose the crystal's symmetry and the acoustic sum rule, and find the modes."}, "notes": ["Our DFT code calculated the vibrations at Γ by perturbation theory in PBE+D3, for the relaxed crystal."], "structure": {"cell": {"a": 4.017}, "sites": [["K", "1a", 0, 0, 0], ["Mg", "1b", 0.5, 0.5, 0.5], ["F", "3c", 0, 0.5, 0.5]], "relaxed_in": "PBE+D3", "starting_structure": "a measured one from the Crystallography Open Database"}, "values": {"lowest_optical_vibration_at_Γ_in_cm⁻¹": 149, "highest_vibration_at_Γ_without_the_longitudinal_shift_in_cm⁻¹": 451}, "notes_on_the_results": {"notes": ["Optical vibrations at Γ in cm⁻¹, each with the element that has the largest share of its kinetic energy: 149 (×3, 67% K), 185 (×3, 100% F), 282 (×3, 54% F), 451 (×3, 71% F). In a polar crystal these are the transverse frequencies.", "Each element's frequency in cm⁻¹, if one of its atoms moved in every primitive cell, all in step, with the other atoms held, as a root mean square over sites and directions: K 124, Mg 310 and F 276. The root mean square of all the frequencies at Γ, with the three acoustic ones as zero, is 261 cm⁻¹."]}, "run_times": {"this_calculation": ["Our DFT code, PBE+D3 DFPT Γ-point phonons with their ground state (5 atoms, 128 k-points): 5 s on 4 vCPUs (Intel Xeon)."]}}